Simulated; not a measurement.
{"formula": "La3Cu4Al2", "space_group": "C2/m", "property": "relaxed structure and formation energy", "method": {"name": "r²SCAN", "program": "dft", "known_error": "On alloys and other crystals with few anions or none in our tests, it missed measured formation enthalpies by 0.05 eV per atom and volumes by 1.5% on average. Its competing phases and elements may have used any of our builds. Put on one zero, their energies agreed within 0.13 meV per atom in nine of ten, but about one magnetic run in fifty ended in another state."}, "notes": ["A learned potential took the relaxation's first steps, and DFT finished it. No distortion of lower symmetry was looked for, except any that an order of spins or orbitals brings, so the crystal may be unstable against one.", "The hull is built from a list of measured and predicted phases of these elements, in the same method. Most of those were relaxed by a learned potential and then loosely by DFT, which in a few left the potential's cell as it was.", "In our tests the cohesive energies of 22 transition metals missed by 0.4 eV per atom on average, and a compound carries its elements' errors in proportion.", "The states at the Fermi level are averaged over about 0.1 eV.", "A label such as La1 counts that element's sites, in the structure's order.", "The formation energy is relative to double hcp La, fcc Cu and fcc Al.", "Our list of phases has no other structure of this formula, so none was compared."], "values": {"formation_energy_eV_per_atom": -0.319, "energy_above_hull_meV_per_atom": 3, "cohesive_energy_eV_per_atom": 4.16, "band_gap_eV": 0.0, "states_at_fermi_level_per_eV_per_atom": 0.75, "unenhanced_sommerfeld_coefficient_mJ_per_K2_per_mol_of_atoms": 1.77, "density_g_per_cm3": 6.27, "volume_Å3_per_atom": 21.32, "magnetic_order": "none", "dimensions_of_bonding": 3, "is_polar": false, "nearest_neighbours_Å": {"Cu–Al": 2.48, "La–Cu": 2.97}, "neighbours": {"La1": "8 Cu (2 at 2.97, 2 at 3.26 and 4 at 3.33 Å), 6 Al (4 at 3.57 and 2 at 3.63 Å) and 4 La at 3.90 Å", "La2": "6 Cu at 2.98 to 3.22 Å, 4 Al (1 at 3.30, 1 at 3.36 and 2 at 3.44 Å) and 5 La (1 at 3.70, 2 at 3.72 and 2 at 3.90 Å)", "Cu1": "2 Al at 2.57 Å, 2 Cu at 2.75 and 2.77 Å and 6 La at 3.09 to 3.26 Å", "Cu2": "3 Al (1 at 2.48 and 2 at 2.55 Å), 3 Cu (2 at 2.56 and 1 at 2.75 Å) and 4 La (1 at 2.97, 1 at 2.98 and 2 at 3.33 Å)", "Al": "5 Cu (1 at 2.48, 2 at 2.55 and 2 at 2.57 Å) and 7 La at 3.30 to 3.63 Å [icosahedron]"}, "lowest_mixture_of_other_formulas": [{"formula": "LaCuAl", "space_group": "Pnma", "share_of_atoms": 0.667, "formation_energy_eV_per_atom": -0.386, "structure_is_by_analogy": true}, {"formula": "LaCu2", "space_group": "P6/mmm", "share_of_atoms": 0.333, "formation_energy_eV_per_atom": -0.195, "structure_is_from": "the Materials Project"}], "energy_above_that_mixture_meV_per_atom": 3}, "structure": {"cell": {"a": 10.691, "b": 4.311, "c": 8.452, "beta": 99.89}, "sites": [["La", "2a", 0, 0, 0], ["La", "4i", 0.3719, 0, 0.6217], ["Cu", "4i", 0.0818, 0, 0.646], ["Cu", "4i", 0.2602, 0, 0.9217], ["Al", "4i", 0.3241, 0, 0.2177]], "relaxed_in": "r²SCAN", "before_relaxation": {"source": "a calculated one from the Alexandria database", "space_group": "C2/m", "cell": {"a": 10.645, "b": 4.327, "c": 8.542, "beta": 99.92}, "sites": [["La", "2a", 0, 0, 0], ["La", "4i", 0.3734, 0, 0.6219], ["Cu", "4i", 0.0822, 0, 0.6444], ["Cu", "4i", 0.264, 0, 0.922], ["Al", "4i", 0.32, 0, 0.2203]]}}, "notes_on_the_results": {"notes": ["No lower state came from starting with parallel or opposed spins."]}, "run_times": {"relaxation_and_ground_state": ["The learned potential PET-MAD, first guess at the structure, which DFT may not use (9 atoms): 13 s on 4 vCPUs (AMD EPYC).", "r²SCAN single point, 5 runs (9 atoms): from 13 s (192 k-points, light settings) to 21 s (60 k-points, spin-polarised) on 4 vCPUs (AMD EPYC), summing to 80 s.", "r²SCAN single point, 14 runs: from 8 s (9 atoms, 192 k-points, spin-polarised, light settings) to 43 s (18 atoms, 120 k-points, spin-polarised, light settings) on 16 vCPUs (AMD EPYC), summing to 4.8 min.", "r²SCAN relaxation (9 atoms, 200 k-points, 7 steps): 16 s on 16 vCPUs (AMD EPYC).", "r²SCAN single point with band energies (9 atoms, 240 k-points, bands at 347 k-points): 20 s on 16 vCPUs (AMD EPYC).", "Together these used 93 vCPU-minutes."]}}